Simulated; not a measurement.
{"formula": "Sr3GeO", "space_group": "Pnma", "property": "vacancy", "of": {"defect": "Ge vacancy", "charge": 0}, "method": {"name": "r²SCAN+rVV10 supercell, relaxed in a fixed cell", "program": "dft", "known_error": "In 25 pure metals the vacancy's energy was 0.3 eV from the measured one on average and up to 1.1 eV off, and five vacancies other than O's in compounds with a gap were 0.2 to 1.1 eV too low; no alloy or metallic compound was checked, and of magnetic compounds only two oxides, whose O vacancies were 0.3 and 0.9 eV too high."}, "notes": ["It is in a supercell of 60 atoms that repeats every 10.1 Å.", "In the compound the chemical potential of Ge is at most its element's, and wherever it is lower, the vacancy costs less by as much.", "This functional tends to spread electrons that may really be localised, with a distortion and a deep level, and no starting structure was made to localise one.", "Only the neutral defect was calculated, though in a crystal with a gap a charged one may cost less."], "caution": "Some of these results are doubtful; see the notes after them.", "structure": {"cell": {"a": 7.109, "b": 10.06, "c": 7.109}, "sites": [["Sr", "4c", 0.0073, 0.25, 0.0575], ["Sr", "8d", 0.2234, 0.0297, 0.7231], ["Ge", "4c", 0.4805, 0.25, -0.0046], ["O", "4a", 0, 0, 0]], "relaxed_in": "r²SCAN+rVV10", "starting_structure": "a measured one from the Crystallography Open Database"}, "values": {"formation_energy_with_its_atom_put_in_its_element_eV": 3.64, "the_same_with_no_atom_moved_eV": 3.94, "element_as": "Ge (space group Fd-3m)", "change_of_net_moment_muB": 0.0}, "ground_state": {"method": "r²SCAN+rVV10", "program": "dft", "energy_above_hull_meV_per_atom": 0, "magnetic_order": "none"}, "notes_on_the_results": {"notes": ["Relaxing moves the nearest atoms: 9 Sr by between 0.13 Å inwards and 0.17 Å outwards.", "The crystal's gap in r²SCAN+rVV10 is 0.54 eV, and the vacancy leaves 2.0 electrons in the conduction band or near it. Electrons or holes crowd the band of so small a cell, and an estimate of that, 0.42 eV, has been taken off the energy. Even so, the vacancy's energy can lie 0.5 eV from a lone one's.", "A learned potential (PET-OMat) gave DFT its first guess, and found no other low minimum by pushing the atoms around this vacancy.", "The remaining notes are on the crystal's structure and ground state.", "At its size, the gap in r²SCAN+rVV10 is typically 20 to 40% too narrow, by our tests, and can be under half the real one."]}, "run_times": {"this_property": ["The learned potential PET-OMat, relaxations of a supercell with a vacancy (59 atoms, 1 defect position): 38 s on 16 vCPUs (AMD EPYC).", "r²SCAN+rVV10 relaxation in a fixed cell, 3 runs (8 k-points): from 5.2 min (60 atoms, 4 steps) to 17 min (59 atoms, spin-polarised, 5 steps) on 16 vCPUs, summing to 31 min.", "r²SCAN+rVV10 single point, 5 runs: from 22 s (20 atoms, 108 k-points) to 4.0 min (59 atoms, 8 k-points, spin-polarised) on 16 vCPUs (AMD EPYC), summing to 12 min.", "r²SCAN+rVV10 single point (20 atoms, 24 k-points): 23 s on 4 vCPUs (AMD EPYC).", "Together these used 12 vCPU-hours.", "Its runs, timed or not, include those on the perfect crystal, but not any shared ones behind its element's energy."]}}